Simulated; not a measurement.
{"film": "amorphous In–Ga–Zn oxide (In:Ga:Zn = 5:1:6)", "defect": "one added H", "method": "Plane-wave PAW DFT in VASP 6.6.1, with the potentials In_d, Ga_d_GW, Zn, O and H, at 450 eV, in a periodic amorphous cell of about 72 metal atoms, made self-consistent at the one k-point (¼, ¼, ¼). Each run begins with a rough one in PBEsol, which in a charged cell gives a BRMIX warning, as it starts from neutral atoms. Every run is a single point at a structure that r²SCAN relaxed in our DFT code, in a cell that a learned potential had quenched. A defect's structure is a minimum from a search about one site. It needn't be the lowest there, nor its charge the stable one. The cell has one defect for about 100 O, and a uniform background cancels any charge. Its O are matched to the perfect film's by the least movement, which also names any vacant site, and a distance from the defect is from the nearest of that site and its H. r²SCAN and LAK are meta-GGAs, and HSE06 is a screened hybrid. A quadrupole coupling, as NMR sees it, is C_Q = eQV_zz/h, where V_zz is the largest principal value in size of the electric field gradient at the nucleus, with the atoms at rest and no spin. η is that tensor's asymmetry, from 0 to 1, and near 1 the sign of C_Q means little. Q is 2.85783 for ²H, −25.58 for ¹⁷O, 772 for ¹¹⁵In, 107 for ⁷¹Ga and 122 for ⁶⁷Zn, in mb (Pyykkö, Mol. Phys. 116, 1328, 2018), the last good to 8%. The cores are frozen, so their polarisation is left out. The atoms described are any H, any hydroxyl's O, the nearest metal to any H on metal and, where electrons are trapped, the nearby metal or pair of metals whose spheres gain most s electrons in r²SCAN. Beside an H, those must also match the metals that hold the electrons in our DFT code. If that leaves no O or no metal, the most changed one is added, which is that within 4 Å whose 1s level the defect moves most, up or down. In, Ga and Zn count as bonded to O within 2.65, 2.35 and 2.5 Å, and to H within 2.45, 2.2 and 2.25, and H to O within 1.3.", "film's_making": "The film is modelled by 7 cubic, periodic and stoichiometric cells of 162 atoms, with no surface and no hydrogen of their own. A learned potential cooled each from a melt, at 10 K/ps from 1,900 to 700 K, at no pressure. 1 more of this film's cells was dropped for beginning to crystallise. r²SCAN relaxed the cells to zero pressure, though a cube keeps a shear stress of about 1 GPa, and aged them: it put a vacancy (neutral, and +2) or a proton at each O, or a hydride beside each metal atom, relaxed, undid that and relaxed again, and kept any form that was over 0.04 eV lower with no O–O or metal–metal bond. A wider search can still find lower ones. A sputtered or ALD film isn't made so, and its structure may differ.", "known_errors": "Against PySCF's r²SCAN with all electrons in 11 small molecules, the gradients at In, Ga and Zn were on average 10 to 12% too small with the usual potentials, and 2 to 4% with semicore ones, which free the next s and p shells. With either they were about 4% too small at O, and 3% too large at H. In four cells of amorphous InGaZnO₄, semicore potentials raised In's by 10%, Ga's by 9% and Zn's by 4%. No value here is corrected for that. In five defects' cells with the usual potentials, a cutoff of 600 eV or four k-points moved an element's in r²SCAN by under 1% on average. No larger cell was tried, and no second code has repeated a film.", "lab_check": "Against seven measured couplings of Zn, Ga and O in crystalline oxides and hydroxides, r²SCAN's median miss was 20%, which misses our bar of 15%, LAK's 20% and HSE06's 18%. r²SCAN's were 20 to 26% too small at three Ga, 43% at the one Zn, and up to 17% too large at three O. With semicore potentials, which we tried afterwards, its median miss was 18%. We found none at In or H, or in a film.", "series": "Quadrupole couplings: added H atoms in amorphous In–Ga–Zn oxide (In:Ga:Zn = 5:1:6)", "cell": {"name": "cell 1, site 138", "atoms_with_no_defect": "In30 Ga6 Zn36 O90", "side_Å": 12.66, "film's_density_g/cm³": 6.14}, "charge": "−1", "hydrogen_is": "H on metal", "atoms_within_4_Å_of_the_defect_or_described_below,_by_their_numbers_in_this_cell,_xyz_in_Å": "H 162: 0.00 0.00 0.00; Ga 30: -0.57 0.39 1.43; Ga 32: 0.16 -2.19 -1.01; Zn 56: -2.00 0.18 -1.35; O 154: -0.60 -0.95 -2.17; O 157: -2.38 -0.18 0.56; O 124: 1.35 0.98 1.85; O 159: 1.08 -2.28 0.60; Zn 46: 2.18 1.95 0.30; O 161: -1.06 2.25 1.67; O 135: 1.95 1.71 -1.57; O 111: -1.63 2.14 -1.45; In 21: 2.51 -0.92 1.69; O 138: -0.84 -0.35 3.10; Zn 69: 0.28 2.59 -1.99; Zn 53: -2.61 -2.12 0.49; O 147: -1.55 -3.01 -0.90; O 112: 3.55 -0.37 -0.09; Ga 34: -2.02 2.95 0.18; Zn 60: 3.28 0.36 -2.05; Zn 59: -0.22 -0.18 -3.94", "about_this_form": ["This form came from a search for H on metal, which usually isn't the lowest at this charge: in r²SCAN a hydroxyl beside a metal–metal bond is often lower."], "nuclei": [{"nucleus": "²H of atom 162", "is": "an H on metal", "neighbours_(and_how_many_O_each_metal_has)": "Ga at 1.59 Å (4 O); nearest O at 2.44 and 2.46 Å", "C_Q_MHz": {"r²SCAN": 0.065, "LAK": 0.067, "HSE06": 0.066}, "η": {"r²SCAN": 0.05, "LAK": 0.06, "HSE06": 0.04}}, {"nucleus": "¹⁷O of atom 157", "is": "the most changed O within 4 Å", "neighbours_(and_how_many_O_each_metal_has)": "Zn at 1.95 Å (4 O), Zn at 1.97 Å (4 O), Zn at 1.99 Å (4 O), Ga at 2.10 Å (4 O)", "from_the_defect_Å": 2.45, "in_the_perfect_film": "Ga at 1.88 Å (4 O), Zn at 2.00 Å (4 O), Zn at 2.01 Å (4 O), Zn at 2.18 Å (4 O)", "moved_from_there_Å": 0.31, "in_the_perfect_film_in_r²SCAN": {"C_Q_MHz": -3.24, "η": 0.35}, "C_Q_MHz": {"r²SCAN": 1.14, "LAK": 1.14, "HSE06": 1.14}, "η": {"r²SCAN": 0.73, "LAK": 0.68, "HSE06": 0.74}}, {"nucleus": "⁷¹Ga of atom 30", "is": "the nearest metal to an H on metal", "neighbours": "O at 1.85, 1.94, 2.05 and 2.10 Å; H at 1.59 Å; nearest metal Zn at 3.14 Å", "from_the_defect_Å": 1.59, "in_the_perfect_film": "O at 1.81, 1.85, 1.88 and 1.90 Å; nearest metal Zn at 3.08 Å", "moved_from_there_Å": 0.28, "in_the_perfect_film_in_r²SCAN": {"C_Q_MHz": 19.8, "η": 0.3}, "C_Q_MHz": {"r²SCAN": -30.7, "LAK": -31.1, "HSE06": -31.9}, "η": {"r²SCAN": 0.11, "LAK": 0.11, "HSE06": 0.11}}], "other_atoms_within_4_Å": {"columns": "the atom (and its neighbours), its distance from the defect in Å, C_Q in MHz in the perfect film in r²SCAN, the same here in r²SCAN, LAK and HSE06, and η here in r²SCAN", "rows": ["Ga 32 (4 O) 2.41 18.3 -17.9 -18.0 -18.8 0.89", "Zn 56 (4 O) 2.42 12.4 10.4 10.6 10.6 0.74", "O 154 (InGaZn2, was GaZn2) 2.44 -4.15 -3.38 -3.23 -3.46 0.49", "O 124 (In2GaZn, was InGaZn) 2.49 3.67 3.17 3.00 3.33 0.30", "O 159 (In2Ga) 2.59 4.66 5.14 4.77 5.41 0.60", "Zn 46 (4 O) 2.93 27.2 29.3 29.9 29.9 0.49", "O 161 (InGa2Zn) 3.00 2.67 2.64 2.50 2.77 0.70", "O 135 (Zn4) 3.03 4.56 4.70 4.36 4.89 0.46", "O 111 (GaZn3) 3.06 -2.41 -2.30 -2.21 -2.42 0.62", "In 21 (6 O) 3.16 -203 -237 -236 -249 0.95", "O 138 (InGaZn) 3.23 4.95 5.00 4.54 5.29 0.14", "Zn 69 (4 O) 3.28 21.1 21.4 21.8 21.8 0.42", "Zn 53 (4 O) 3.40 16.9 12.3 12.5 12.4 0.21", "O 147 (InGaZn2) 3.51 1.92 1.61 1.55 1.70 0.66", "O 112 (In2Zn2) 3.57 -2.81 -2.97 -2.85 -3.10 0.19", "Ga 34 (4 O) 3.58 18.1 15.1 15.1 15.8 0.73", "Zn 60 (5 O) 3.88 -23.8 26.3 27.0 -26.9 0.95", "Zn 59 (4 O) 3.96 10.5 12.7 13.0 13.3 0.55"]}, "run_times": ["r²SCAN ground state, with core levels and field gradients, in VASP, 2 runs (162 to 163 atoms): 661 to 756 s each on 16 vCPUs (AMD EPYC, Intel Xeon).", "LAK ground state, with core levels and field gradients, in VASP (163 atoms): 1,006 s on 16 vCPUs (AMD EPYC).", "HSE06 ground state, with core levels and field gradients, in VASP (163 atoms): 3,844 s on 16 vCPUs (AMD EPYC)."]}